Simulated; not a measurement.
{"formula": "Lu4PdGa12", "space_group": "Im-3m", "property": "Bader charges", "method": {"name": "r²SCAN, with Bader's analysis of the density", "program": "our DFT code", "known_error": "In our tests on over 100 crystals, our DFT code's and VASP's mean charges of an element differed by 0.01 e in the median, and by about 0.3 e at most, in perchlorates, where our DFT code's match a calculation with all the electrons."}, "notes": ["Sites are numbered by element in the order of the structure's list, and are given only where an element's atoms differ by 0.05 e or more.", "A Bader charge is not an oxidation state: in a salt it's usually smaller, and in an alloy it also counts how the atoms share the space.", "Our own script averages the atoms' charges, and gives any maximum of the density on a bond between two like atoms of a non-metal or metalloid to those atoms.", "Electrons between the atoms, as in an electride, count as an atom's unless the density has a maximum there."], "structure": {"cell": {"a": 8.456}, "sites": [["Lu", "8c", 0.25, 0.25, 0.25], ["Pd", "2a", 0, 0, 0], ["Ga", "12d", 0.25, 0, 0.5], ["Ga", "12e", 0.2969, 0, 0]], "relaxed_in": "r²SCAN", "starting_structure": "a calculated one from the Materials Project"}, "values": {"mean_charges_e": {"Lu": 1.51, "Pd": -0.88, "Ga": -0.43}, "charges_of_unlike_sites_e": {"Ga1": -0.47, "Ga2": -0.39}, "mean_basin_volumes_Å3": {"Lu": 15.1, "Pd": 20.1, "Ga": 18.5}}, "ground_state": {"method": "r²SCAN", "program": "our DFT code", "energy_above_hull_meV_per_atom": 0, "magnetic_order": "none"}, "run_times": {"this_property": ["Our DFT code, r²SCAN single point with Bader charges (17 atoms, 7×7×7 k-mesh): 40 s on 4 vCPUs (AMD EPYC)."]}}